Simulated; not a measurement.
{"formula": "CoIrPt6", "space_group": "I4/mmm", "property": "magnetic moments under pressure", "method": {"name": "r²SCAN, from cells of slightly less and more volume with the shape and atoms relaxed, at 0 K", "program": "dft", "known_error": "In our tests of r²SCAN on three strongly magnetic metals, the net moment's fall with pressure was within 12% of the measured one in two of them, but three times too small in YFe₂, and in 29 crystals whose d ln m/d ln V was 1 or more, another meta-GGA found no magnetic order in half, and typically differed by a factor of two in the rest."}, "notes": ["The values leave out spin–orbit coupling.", "The remaining notes are on the crystal's structure and ground state.", "r²SCAN puts the magnetic metals Cr, Fe and Co too low in energy beside many of their compounds, so one that has been made can seem unstable, most of all where that element is among its competing phases.", "r²SCAN can give a metal moments that are too large, or that the real one lacks, and can choose the wrong order."], "structure": {"cell": {"a": 3.867, "c": 15.747}, "sites": [["Co", "2a", 0, 0, 0], ["Ir", "2b", 0, 0, 0.5], ["Pt", "4e", 0, 0, 0.2529], ["Pt", "8g", 0, 0.5, 0.1185]], "relaxed_in": "r²SCAN", "starting_structure": "a calculated one from the Alexandria database"}, "values": {"log_moment_slope_with_log_volume": 0.65, "hydrostatic_bulk_modulus_GPa": 270}, "ground_state": {"method": "r²SCAN", "program": "dft", "energy_above_hull_meV_per_atom": 25, "magnetic_order": "antiferromagnetic"}, "notes_on_the_results": {"notes": ["With 2% less and more volume (steps of 0.02 in ln V), and the shape and atoms relaxed, in the same magnetic order, the pressure changes by +5.69 and −5.10 GPa, which is a bulk modulus of 270 GPa. Each 1% of volume changes a by 0.31% and c by 0.38%.", "The integral of the spin density's size, which is 0.45 μB per atom, changes by −1.29% when squeezed and by +1.32% when stretched, so d ln m/d ln V is 0.65."]}, "run_times": {"this_property": ["r²SCAN relaxation in a fixed cell, 7 runs (16 atoms, 392 k-points, spin-polarised): from 24 s (1 step) to 40 s (3 steps) on 16 vCPUs (AMD EPYC), summing to 3.8 min."]}}